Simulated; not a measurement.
{"formula": "Sc2Si2O7", "space_group": "C2/m", "property": "lattice thermal conductivity", "of": {"temperature_K": 300}, "method": {"name": "the phonons' Boltzmann equation with three-phonon, four-phonon and isotope scattering, and wave-like tunnelling between branches, on forces from r²SCAN", "program": "The DFT code, phono3py 4.13 and FourPhonon 1.3, with our own scripts for the force constants", "known_error": "In our test of r²SCAN near 300 K on 44 crystals that are bonded in three dimensions, it lay typically 13% above single crystals' measured values and 50% above polycrystals', and one in ten was off by a factor of 2."}, "notes": ["The conductivity is a mean over directions, for the perfect lattice as it is at 0 K, whether or not that survives to this temperature.", "The force constants were fitted to the forces in 128 randomly displaced supercells, with Born charges found by perturbation theory with r²SCAN.", "The strongest bonds set the cubic forces' share, which says little of a loosely held atom.", "The carriers' medians are weighted by the heat that each mode carries, and that of the free path needn't be the product of the other two. These medians follow whichever modes still carry the heat, so more scattering can raise them.", "Branches are counted from the lowest at each wavevector.", "The phonons' mesh has 770 wavevectors, and a listed mode's share of the heat is that of all its equivalent wavevectors together. The modes nearest Γ also stand for the longer waves that the mesh misses, so their shares, and those of the lowest frequencies, depend on the mesh.", "Tunnelling between branches is in the conductivity, and is left out of the shares of the heat and of the medians. Tunnelling isn't calculated again for any figure in grains, with one isotope or without four-phonon scattering.", "The grains' walls are taken to scatter every phonon.", "Wavevectors q are in the reciprocal axes of the conventional cell.", "The remaining notes are on the crystal's structure and ground state.", "The gap in r²SCAN is typically 20 to 30% too narrow, by our tests."], "structure": {"cell": {"a": 6.514, "b": 8.499, "c": 4.688, "beta": 102.8}, "sites": [["Sc", "4g", 0, 0.3097, 0], ["Si", "4i", 0.224, 0, 0.408], ["O", "2c", 0, 0, 0.5], ["O", "4i", 0.3939, 0, 0.7205], ["O", "8j", 0.236, 0.1576, 0.2132]], "relaxed_in": "r²SCAN", "starting_structure": "a measured one from the Crystallography Open Database"}, "values": {"conductivity_W_per_m_K": 9.8, "conductivity_by_axis_W_per_m_K": {"a": 10, "b": 9.1, "c": 10}, "isotopically_pure_conductivity_W_per_m_K": 9.8, "conductivity_in_100_nm_grains_W_per_m_K": 6.4, "lattice_thermal_diffusivity_mm2_per_s": 4.1, "isochoric_heat_capacity_MJ_per_m3_K": 2.39, "heat_carriers": {"median_free_path_nm": 45, "median_speed_km_per_s": 4.2, "median_lifetime_ps": 7.4, "percent_of_heat_capacity_that_carries_half_the_heat": 0.8}, "frequency_below_which_heat_is_carried_cm-1": {"50%": 90, "90%": 305}, "percent_of_heat_by_frequency_cm-1": {"0 to 50": 22, "50 to 100": 35, "100 to 150": 15, "150 to 200": 9, "200 to 250": 5, "250 to 300": 4, "300 to 350": 3, "350 to 400": 2, "400 to 450": 1, "over 450": 4}, "percent_of_heat_by_branch": {"1": 28, "2": 27, "3": 17, "4": 4, "5": 3, "6": 2, "7 to 33": 19}, "modes_that_carry_the_most_heat": [{"branch": 3, "at": "q = (0, 0, 1/11)", "equivalent_wavevectors": 2, "frequency_cm-1": 58, "speed_km_per_s": 8.7, "lifetime_ps": 33, "percent_of_heat": 3.5}, {"branch": 1, "at": "q = (1/7, 1/5, 0)", "equivalent_wavevectors": 4, "frequency_cm-1": 47, "speed_km_per_s": 4.5, "lifetime_ps": 56, "percent_of_heat": 3.4}, {"branch": 1, "at": "q = (0, 1/5, 1/11)", "equivalent_wavevectors": 4, "frequency_cm-1": 40, "speed_km_per_s": 4.0, "lifetime_ps": 64, "percent_of_heat": 3.0}, {"branch": 2, "at": "q = (1/7, 0, −1/11)", "equivalent_wavevectors": 2, "frequency_cm-1": 41, "speed_km_per_s": 4.6, "lifetime_ps": 86, "percent_of_heat": 2.8}, {"branch": 3, "at": "q = (1/7, 0, 0)", "equivalent_wavevectors": 2, "frequency_cm-1": 72, "speed_km_per_s": 9.4, "lifetime_ps": 15, "percent_of_heat": 2.2}, {"branch": 3, "at": "q = (0, 1/5, 0)", "equivalent_wavevectors": 2, "frequency_cm-1": 64, "speed_km_per_s": 7.5, "lifetime_ps": 18, "percent_of_heat": 1.9}, {"branch": 1, "at": "q = (1/7, 0, 0)", "equivalent_wavevectors": 2, "frequency_cm-1": 35, "speed_km_per_s": 4.8, "lifetime_ps": 46, "percent_of_heat": 1.8}, {"branch": 1, "at": "q = (0, 0, 1/11)", "equivalent_wavevectors": 2, "frequency_cm-1": 34, "speed_km_per_s": 5.2, "lifetime_ps": 45, "percent_of_heat": 1.7}], "heat_capacity_weighted_anharmonic_linewidth_percent_of_frequency": 1.8, "cubic_forces_at_classical_thermal_displacements_percent_of_harmonic": 13, "four_phonon_percent_of_heat_carrying_phonons_scattering": 15, "tunnelling_percent_of_conductivity": 4}, "measured": ["The measured thermal conductivity of the lattice is 9.3 W/(m K), at room temperature, by steady-state thermoreflectance, on a polycrystal (Toher et al., arXiv:2303.02540, 2023).", "Defects scatter too, so a real sample's value tends to lie below a perfect crystal's.", "Measured: thermal conductivity 9.3 W/(m K) (polycrystal, 295 K, steady-state thermoreflectance)."], "ground_state": {"method": "r²SCAN", "program": "dft", "energy_above_hull_meV_per_atom": 0, "magnetic_order": "none"}, "notes_on_the_results": {"notes": ["The conductivity would be 24% higher without four-phonon scattering, and unchanged in the relaxation-time approximation.", "Our own correction for the longest sound waves, which phono3py's mesh samples poorly, gives 14% of the conductivity.", "A separate calculation of its harmonic spectrum, by frozen waves, found no imaginary mode at its own wavevectors."]}, "run_times": {"this_property": ["Drawing of randomly displaced supercells: 1 s on 4 vCPUs (AMD EPYC).", "r²SCAN single point, 42 runs: from 5 s (55 atoms, 2×2×2 k-mesh) to 16 s (55 atoms, 9 k-points) on 16 vCPUs, summing to 6.2 min.", "r²SCAN single point, 90 runs: from 7 s (33 atoms, 2×2×2 k-mesh) to 38 s (55 atoms, 6 k-points) on 4 vCPUs, summing to 21 min.", "r²SCAN DFPT permittivity and Born charges with their ground state (11 atoms, 80 k-points): 54 s on 16 vCPUs (AMD EPYC).", "phono3py and FourPhonon, phonon Boltzmann transport with three-phonon scattering and randomly sampled four-phonon processes, after a fit of force constants to given forces (11 atoms, 770 three-phonon q-points): 5.4 min on 16 vCPUs (Intel Xeon).", "Together these used 4.7 vCPU-hours."]}}